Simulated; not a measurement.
{"formula": "Cs2LiAl3F12", "space_group": "R-3m", "property": "point defect", "of": {"defect": "Li on Al's site"}, "method": {"name": "r²SCAN supercell at one k-point, searched from several starting structures in PBEsol, corrected for its size, and set against HSE06's band edges", "program": "VASP 6.6.1, with our DFT code for the band edges and the permittivity, and pydefect 0.10.1 for the correction"}, "notes": ["Charges from +2 to −2 were calculated, in a supercell of 72 atoms whose images lie 9.9 Å apart. There, at one mean-value k-point, away from Γ, VASP relaxed 20 defect structures with PBEsol, and then, with r²SCAN, the best at each charge that the defect held. A relaxation stops, often at its first step in the second functional, once it is predicted to gain under 4 meV more in the first or 8 meV in the second, and that gain is counted. One that runs out of steps may have up to 50 meV left. The size correction (after Kumagai and Oba) uses a static permittivity of 5.5 to 8.2 by axis.", "Each charge's spin was chosen at a k-point that splits degenerate levels, and in PBEsol unless another came close there, so a higher one may be the true one. Only the nearest neighbours are listed, so longer bonds may be left out.", "The remaining notes are on the crystal's structure and ground state.", "The gap of a halide in r²SCAN is typically 25 to 35% too narrow, by our tests."], "caution": "Some of these results are doubtful; see the notes after them.", "values": {"stable_charges": null, "transition_levels": null, "formation_energy_with_fermi_level_at_valence_band_top_eV": null, "formation_energy_with_fermi_level_in_mid_gap_eV": null}, "structure": {"cell": {"a": 6.974, "c": 17.488}, "sites": [["Cs", "6c", 0, 0, 0.373], ["Li", "3a", 0, 0, 0], ["Al", "9d", 0.5, 0, 0.5], ["F", "18h", 0.1255, 0.8745, 0.1821], ["F", "18h", 0.1385, 0.8615, 0.9317]], "relaxed_in": "r²SCAN", "starting_structure": "a measured one from the Crystallography Open Database"}, "ground_state": {"method": "r²SCAN", "program": "our DFT code", "energy_above_hull_meV_per_atom": 0, "magnetic_order": "none"}, "notes_on_the_results": {"notes": ["The band edges are HSE06's, by our DFT code, 9.6 eV apart. Aligned by the mean electrostatic potential, HSE06's valence-band top lies 1.13 eV below r²SCAN's, and its conduction-band bottom 0.17 eV above r²SCAN's, whose gap is 8.31 eV with the supercell's settings. Unless it is said below, a deep level stays put while those edges move, so its depth changes by that edge's shift.", "The defect's levels aren't settled, since at a charge of 0 a run didn't finish or didn't settle.", "The study goes on without counting those runs of the defect, so none of the numbers below is settled. As the Fermi level rises through the gap, the defect's charge goes from +1 to 0, then −1, then −2. (+1/0) lies 0.43 eV above the valence-band top and 9.19 eV below the conduction-band bottom. (0/−1) isn't settled: it comes out 0.66 eV above the valence-band top and 8.95 eV below the conduction-band bottom, but would move towards the trapped hole's level by as much as that one is too deep. The crossing (0/−2) doesn't depend on that, and lies 2.73 eV above the valence-band top. (−1/−2) lies 4.79 eV above the valence-band top and 4.82 eV below the conduction-band bottom: its hole traps itself on a single F (one with 3 Cs and 2 Li neighbours). That comes from the closed shell's own orbital, counted from the band edge, which avoids the self-interaction that spreads such a carrier. This level moves with that edge, so HSE06's shift is no part of its depth.", "At a charge of −2, it has 6 F at 1.93 to 2.03 Å, where Al had 6 F at 1.75 to 1.84 Å. At a charge of 0, with two unpaired electrons and 94% of the atoms' spin on four F, it has 6 F at 1.82 to 1.97 Å, where Al had 6 F at 1.75 to 1.84 Å. At a charge of +1, with one unpaired electron and 91% of the atoms' spin on two F, it has 5 F at 1.74 to 2.06 Å, where Al had 6 F at 1.75 to 1.84 Å (of which 1 F is now 2.19 Å away), and lies 0.5 Å off the site, and one F atom has moved 1.1 Å off its site, and two F have formed a bond of 1.52 Å. At a charge of −1 the defect has the trapped hole. 85% of its orbital is on one F, with 12% on another F nearby. The first F's 2 bonds to Li, of 1.85 to 2.03 Å, lengthen by between 0.12 and 0.22 Å, and its 3 bonds to Cs, of 2.82 to 3.15 Å, lengthen by between 0.17 and 0.64 Å. The F moves 0.43 Å relative to those neighbours.", "Formation energy, not settled: −1.29 eV with the Fermi level in mid-gap (2.44 eV at the valence-band top and −10.90 eV at the conduction-band bottom), under the conditions of growth that favour the defect most, with chemical potentials, counted from the elements at 0 K, of −5.25 eV for Li and −12.54 eV for Al, in equilibrium with F₂ gas at 1000 K and 1 bar, solid LiF from the Materials Project and solid Cs₂LiAlF₆ from the Materials Project. Under the conditions that favour it least, it costs 9.01 eV more. Where the energy is below zero, the defect would form until it had moved the Fermi level.", "At a charge of −1 the defect can capture an electron from the conduction-band bottom, which frees 4.82 eV. Its luminescence isn't settled, since its levels aren't, so these numbers are only for information. The atoms then move, by 8.7 amu^½ Å in mass-weighted distance, and give 2.19 eV to phonons, so the emission peaks at 2.64 eV. Of that relaxation, 0.59 eV is the correction for the cell's size, mostly for the ions' polarisation beyond it. The motion and its forces are only those within the cell. By the forces that set off that motion, the phonons' mean energy is 50 meV, and so the Huang–Rhys factor is 44. That makes the band 0.78 eV wide at half its height in the cold, and 0.90 eV at 300 K. The two states' parabolas cross 0.79 eV up, which is the classical barrier to capture without light. Any error in HSE06's gap passes into these energies.", "At a charge of 0 at least one starting structure didn't settle, or rearranged the whole cell, and is left out. (+1/0) lies inside r²SCAN's own valence band, and is in the gap only if it really stays put while that edge moves to HSE06's."], "on_the_method": {"known_error": "This sort of defect wasn't checked systematically, but donors' levels deeper than 0.1 eV were 0.4 eV from measured ones on average, and anion vacancies' 0.6 eV; formation energies were 0.5 eV off for Schottky and Frenkel pairs, nearly all in halides, and a like calculation of neutral oxygen vacancies was 0.8 eV off."}}, "run_times": {"this_property": ["Our DFT code, r²SCAN single point (18 atoms, 50 k-points): 7 s on 4 vCPUs (AMD EPYC).", "Our DFT code, HSE06 single point with band energies (18 atoms, 3×3×3 k-mesh, bands at 1 k-point): 25 s on 16 vCPUs (AMD EPYC).", "Our DFT code, r²SCAN single point with band energies (18 atoms, 108 k-points, bands at 4 k-points): 10 s on 4 vCPUs (AMD EPYC).", "Our DFT code, r²SCAN DFPT Γ-point phonons, permittivity and Born charges with their ground state (18 atoms, 50 k-points, further k-points of its own for the field's response): 27 s on 16 vCPUs (AMD EPYC).", "pydefect, finite-size charge corrections, 28 runs: 2 to 4 s each on 4 vCPUs, summing to 63 s.", "Its runs, timed or not, include those on the perfect crystal, and any on an element, but not those behind its hull of competing phases."]}}